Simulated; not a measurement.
{"title": "HF breaking the Si–Si back bond of (*Si)₃SiCl, on Si(111), with one H on each top Si atom", "sort": "cleavage of a back bond", "process": "chemical etching, by neutral molecules or atoms in a vacuum, with no ions, light or solvent", "equation": "(*Si)₃SiCl + HF(g) → (*Si)₂SiClF + *SiH", "notation": "A star marks an atom that is bound to the rest of the solid, a dot a dangling bond, and (g) one molecule or atom in the gas.", "surface": "Si(111), with one H on each top Si atom. On the reacting Si atom, Cl took the place of H.", "molecules": ["HF, hydrogen fluoride"], "series": [{"series": "A molecule breaks one of a surface atom's bonds (the proton's relay: none; the surface: Si(111), with one H on each top Si atom; the site: 1; the bond: to *Si (a back bond); the atom's end groups: Cl; the atom's bonds to the solid: 3)", "what_changes": "the etchant", "here": "HF"}, {"series": "A molecule breaks one of a surface atom's bonds (the etchant: HF; the proton's relay: none; the surface: Si(111), with one H on each top Si atom; the site: 1; the bond: to *Si (a back bond); the atom's bonds to the solid: 3)", "what_changes": "the atom's end groups", "here": "Cl"}, {"series": "A molecule breaks one of a surface atom's bonds (the etchant: HF; the proton's relay: none; the atom's end groups: Cl; the atom's bonds to the solid: 3; the kind of bond: one to the solid)", "what_changes": "the surface and its site, and where an atom has unlike bonds the one that breaks", "here": "Si(111), with one H on each top Si atom; site 1; (*Si)₃SiCl; bond to *Si (a back bond)"}], "method": {"slab": "The slab was cut from the bulk crystal, with 3 bilayers and an H-capped back. The lowest bilayer and its H are held. For this record DFT relaxed all but the 27 held atoms of the slab's 72 (Si₅₄H₁₇Cl), in a periodic cell of 11.53 by 11.53 Å at 120° (1.15 nm²) that is 25 Å high. The cell's sides and the held atoms' places were set beforehand, with our DFT code, another plane-wave PAW code.", "dft": "Plane-wave PAW DFT in VASP 6.6.1, with a cutoff of 500 eV, a 2×2 mesh of k-points shifted from Γ by 0.5 and 0.5 of a step, Gaussian smearing of 0.01 eV and a dipole correction. Each gas is one molecule in a box, at the same cutoff. The PAW datasets are VASP's Cl_h, F_GW_new, H_GW and Si, whose projectors are applied in real space on slabs. Structures were converged on r²SCAN+rVV10's own forces, to 0.03 eV/Å unless a doubt says otherwise, by our optimiser, in which a learned potential only chooses the next point. Each energy is then a single point from a fresh start, with its total moment held at a whole number. Where a closed shell on a slab had orbitals that polarise easily, or a narrow gap, a start with opposed moments was tried too, and a triplet if that won, if the gap was narrow or, in r²SCAN+rVV10, if one atom had filled and empty levels close together. A molecule with a small gap was tried at other total moments. Other methods began from r²SCAN+rVV10's moments, and on a slab kept an open shell's total. The lowest state is given, and that search can miss a lower one. The values in HSE06-D3(BJ), rev-vdW-DF2 and RPBE are such single points on r²SCAN+rVV10's structures, and not those methods' own minima or saddles. RPBE has no dispersion term, so can put a state that dispersion binds, as it does a large adsorbed molecule, far too high. Short launches in RPBE start each run, seed its spins, and print the charges of r²SCAN+rVV10's orbitals, which they then hold still. Their energies and forces, of which VASP can warn, aren't used. HSE06's exact exchange is on VASP's coarser grid (PRECFOCK = Fast), which by an estimate puts about 1% of such cases off by 0.02 to 0.05 eV, or over 10% of a small value.", "search": "Paths were searched with the potential PET-MAD (PET-MAD-S 1.6, learned from r²SCAN without spin), with D3(BJ) added. From 3 choices of reacting atoms it relaxed 107 poses with the bonds half made, tried to climb from 13 of them to saddles, and drove the bonds from 10 other starts, and found 23 paths, repeats included. 3 of the lowest paths were then tried in DFT. The record gives one that runs downhill from the gas if there is one, and otherwise the lowest, preferring those without side reactions. Each saddle has a negative curvature in DFT, and was followed down on both sides. A lower path, or another reaction altogether, may exist. Any barrier between the gas and the path's start wasn't searched for in DFT. Beside those counts, a second search from 28 new starts, with another learned potential, offered DFT one further path. The path that is given came from it. The lowest product was also sought by a second search, from new starts.", "zero_point_terms": "They are harmonic, from the vibrations of 12 atoms at and around the reacting bonds, with all the others held. DFT's are from central differences of 0.03 Å, which soften the turning of an X–H, so that a free H₂'s or HF's reads up to about 200i cm⁻¹. "}, "known_errors": ["Where 17 saddles from the same search were set against experiments, mostly for small molecules on silicon and metals, r²SCAN+rVV10's energy from the gas was off by 0.38 eV on average (70% of their mean size), and too low in 16. Against seven measured activation energies of eliminations from silanes, halodisilanes and germanes in the gas, r²SCAN+rVV10 with zero-point terms was off by 0.18 eV on average (8%), and missed our mark on the changes between like reactions (0.28 eV off, or about 100% of their mean size). On those molecules ωB97M-V (7%) and CCSD(T) (5%) met our marks. The highest step of one atom's removal didn't predict the measured activation energies of eight whole etches of Si and SiO₂, and missed our mark. Three of those, all by halogens or their atoms, had a stage for which no path to a stable product was found, and the other five were off by 0.8 eV on average (about 80%). These checks, and any counts of repeated searches, are from calculations in our DFT code, another code. The quickest 26 of 28 steps that were searched afresh in both codes had the same sort of outcome, though in one a search found only a part of the path. Their r²SCAN+rVV10 barriers and other energies differed by a mean 0.018 eV (under 2%), and by at most 0.05 eV but for two reaction energies (0.13 and 0.28 eV), whose searches probably found different products. The other 2 weren't compared.", "In a random 44 steps with a whole barrier, a harder search from another seed moved that by a mean 0.04 eV (3%), and lowered no highest saddle by over 0.05 eV, but in two it found only a barrier 0.3 or 0.5 eV (5 or 48%) higher. Of eight with a partial or stray path, it lowered one by 1.05 eV (75% of those barriers' mean). Of 11 with no barrier, it gave a saddle in one. ", "Energies are electronic ones, extrapolated to no smearing, with no zero-point, thermal or entropy terms and no spin–orbit coupling. They hold for this slab and coverage, and the slab's size wasn't varied for this case."], "reacting_bonds": {"mechanism_searched": "The reacting Si atom gains F, and the Si atom from which it parts gains H.", "site_and_mechanism": "directly", "bonds_to_form": ["Si46–F73", "Si37–H74"], "bonds_to_break": ["F73–H74", "Si46–Si37"]}, "outcome": "Two saddles were found on the path.", "values": [{"quantity": "barrier", "definition": "The energy of saddle 1 less that of the adsorbed complex. It's the path's largest rise from a minimum to a later saddle. The path itself starts 0.08 eV above the latter, and no barrier between those two was calculated.", "eV": {"r²SCAN+rVV10": 1.98, "HSE06-D3(BJ)": 2.24, "rev-vdW-DF2": 1.89, "RPBE": 2.19}, "agreement": "The slab's 3 methods with dispersion span 0.35 eV, or 18% of r²SCAN+rVV10's value.", "zero_point_term_to_add_eV": {"r²SCAN+rVV10": -0.14}}, {"quantity": "saddle's energy from the gas", "definition": "The energy of saddle 1 less that of the reactants apart. It's negative where the saddle lies below the gas's level.", "eV": {"r²SCAN+rVV10": 1.75, "HSE06-D3(BJ)": 2.02, "rev-vdW-DF2": 1.67, "RPBE": 2.13}, "agreement": "The slab's 3 methods with dispersion agree on the sign, and span 0.35 eV, or 20% of r²SCAN+rVV10's value. RPBE, without dispersion, has the same sign as r²SCAN+rVV10.", "zero_point_term_to_add_eV": {"r²SCAN+rVV10": -0.09}}, {"quantity": "reverse barrier", "definition": "The energy of saddle 1 less that of the path's end. It's the largest such rise on the way back from the path's end.", "eV": {"r²SCAN+rVV10": 2.03, "HSE06-D3(BJ)": 2.08, "rev-vdW-DF2": 1.85, "RPBE": 1.86}, "agreement": "The slab's 3 methods with dispersion span 0.23 eV, or 11% of r²SCAN+rVV10's value.", "zero_point_term_to_add_eV": {"r²SCAN+rVV10": -0.12}}, {"quantity": "adsorption energy", "definition": "The energy of the adsorbed complex less that of the reactants apart. It's negative where the gas binds, before it reacts. Only places near the reacting sites were searched.", "eV": {"r²SCAN+rVV10": -0.23, "HSE06-D3(BJ)": -0.21, "rev-vdW-DF2": -0.22, "RPBE": -0.06}, "agreement": "The slab's 3 methods with dispersion agree on the sign, and span 0.02 eV, or 9% of r²SCAN+rVV10's value. RPBE, without dispersion, has the same sign as r²SCAN+rVV10.", "zero_point_term_to_add_eV": {"r²SCAN+rVV10": 0.05}}, {"quantity": "reaction energy", "definition": "The energy of the path's end less that of the reactants apart. It's negative where the step releases energy. The product is the minimum in which this path ends, and may not be the lowest.", "eV": {"r²SCAN+rVV10": -0.27, "HSE06-D3(BJ)": -0.06, "rev-vdW-DF2": -0.18, "RPBE": 0.27}, "agreement": "The slab's 3 methods with dispersion agree on the sign, and span 0.21 eV, or 78% of r²SCAN+rVV10's value. RPBE, without dispersion, has the opposite sign to r²SCAN+rVV10.", "zero_point_term_to_add_eV": {"r²SCAN+rVV10": 0.03}}, {"quantity": "reaction energy to the lowest product found", "definition": "The same equation's energy, to the lowest product found, which was built from another form of it by exchanging two groups on the reacting atom, and relaxed by DFT. No path to that product was calculated. This case's series take this value. Its route or site: directly. In it Si37 is bonded to H74, Si31, Si49 and Si50; Si46 is bonded to F73, Cl72, Si45 and Si43; F73 is bonded to Si46; H74 is bonded to Si37.", "eV": {"r²SCAN+rVV10": -0.34, "HSE06-D3(BJ)": -0.13, "rev-vdW-DF2": -0.24, "RPBE": 0.24}, "agreement": "The slab's 3 methods with dispersion agree on the sign, and span 0.21 eV, or 62% of r²SCAN+rVV10's value. RPBE, without dispersion, has the opposite sign to r²SCAN+rVV10."}], "rate_constants": {"about": "log₁₀ of rates in s⁻¹ over one saddle at one site, by harmonic transition-state theory. Each takes its method's energies, and r²SCAN+rVV10's quantum vibrations of the atoms that the zero-point terms cover, with those under 50 cm⁻¹ raised to that. The spread is that of the methods with dispersion. It isn't the whole error, since tunnelling, other paths, anharmonic motion and the other atoms' entropy are left out. None is given where a barrier is too low for the theory, or from a molecule that the method binds by under 3kT. They haven't been checked against measurements, and aren't rates of growth or etching.", "tables": [{"of": "From the gas over saddle 1. It's for a free site and an ideal gas at 1 Torr, and holds while adsorbed molecules mostly desorb again. None is given where they would mostly fill the site.", "rates": [{"celsius": 25, "log10_per_second": {"r²SCAN+rVV10": -25.0, "HSE06-D3(BJ)": -29.5, "rev-vdW-DF2": -23.5, "RPBE": -31.3}, "spread_in_decades": 6.0}, {"celsius": 250, "log10_per_second": {"r²SCAN+rVV10": -12.9, "HSE06-D3(BJ)": -15.5, "rev-vdW-DF2": -12.1, "RPBE": -16.6}, "spread_in_decades": 3.4}, {"celsius": 600, "log10_per_second": {"r²SCAN+rVV10": -6.4, "HSE06-D3(BJ)": -8.0, "rev-vdW-DF2": -5.9, "RPBE": -8.6}, "spread_in_decades": 2.1}]}, {"of": "From the adsorbed complex over saddle 1. The molecule can desorb instead, so this doesn't rank gases by how readily they react.", "rates": [{"celsius": 25, "log10_per_second": {"r²SCAN+rVV10": -19.3, "HSE06-D3(BJ)": -23.6, "rev-vdW-DF2": -17.7, "RPBE": null}, "spread_in_decades": 5.9}, {"celsius": 250, "log10_per_second": {"r²SCAN+rVV10": -5.9, "HSE06-D3(BJ)": -8.4, "rev-vdW-DF2": -5.0, "RPBE": null}, "spread_in_decades": 3.4}]}, {"of": "Backwards from the path's end over saddle 1.", "rates": [{"celsius": 25, "log10_per_second": {"r²SCAN+rVV10": -19.3, "HSE06-D3(BJ)": -20.3, "rev-vdW-DF2": -16.3, "RPBE": -16.6}, "spread_in_decades": 4.0}, {"celsius": 250, "log10_per_second": {"r²SCAN+rVV10": -5.2, "HSE06-D3(BJ)": -5.8, "rev-vdW-DF2": -3.5, "RPBE": -3.7}, "spread_in_decades": 2.3}, {"celsius": 600, "log10_per_second": {"r²SCAN+rVV10": 2.3, "HSE06-D3(BJ)": 2.0, "rev-vdW-DF2": 3.4, "RPBE": 3.3}, "spread_in_decades": 1.4}]}]}, "notes": ["Where two minima follow each other on the path, the saddle between them wasn't located. They can differ in conformation or in bonding."], "states": {"about": "All of these are r²SCAN+rVV10's, unless a key names another method. An atom's number is its place in the cell, and a bonded neighbour is any atom within about 1.3 times the sum of the covalent radii, which at a saddle can be a mere contact. Energies count from the surface before the step, with any arriving gas far away. An imaginary wavenumber is from DFT's curvature along a direction that the optimiser's model gave, so its size is roughly a lower limit. Stiff vibrations are the harmonic ones above 1300 cm⁻¹, of the atoms around the reacting bonds alone. A slab's gap and edges are those of the whole thin slab at its k-points, surface states and underside included, so they aren't the material's own. Those points omit Γ, so they can overstate even the slab's gap, and serve only to compare states. Where a molecule has no bound empty level, its LUMO is a state of its box. The dipole is the whole cell's, and is positive where its positive end is on top. Bader's charges are left out where their basins were doubtful, and on a slab with covalent bonds between like atoms, where their signs can mislead. Hirshfeld's are on another scale, and are usually several times smaller. ", "in_order": [{"state": "the surface before the step", "is": "a minimum", "lengths_Å": {"Si46–Si37": 2.34}, "stiff_vibrations_per_cm": [2152, 2155], "bonded_neighbours_Å": {"Si37": "Si46 2.34, Si50 2.35, Si49 2.35, Si31 2.35", "Si46": "Cl72 2.09, Si37 2.34, Si45 2.34, Si43 2.35"}, "hirshfeld_charges_e": {"Si37": -0.01, "Si46": 0.09}, "gap_eV": {"r²SCAN+rVV10": 1.43, "HSE06-D3(BJ)": 1.85}, "band_edges_from_the_vacuum_eV": {"r²SCAN+rVV10": {"highest_filled": -5.25, "lowest_empty": -3.83}, "HSE06-D3(BJ)": {"highest_filled": -5.49, "lowest_empty": -3.64}}, "dipole_e_Å": -0.13}, {"state": "the arriving gas", "is": "a molecule of HF", "lengths_Å": {"F73–H74": 0.92}, "stiff_vibrations_per_cm": [4055], "bonded_neighbours_Å": {"F73": "H74 0.92", "H74": "F73 0.92"}, "hirshfeld_charges_e": {"F73": -0.22, "H74": 0.22}, "homo_lumo_gap_eV": {"r²SCAN+rVV10": 9.72, "HSE06-D3(BJ)": 10.73}}, {"state": "the adsorbed complex", "is": "a minimum off the path, the lowest that was found with the gas whole, which may lie at another site", "energy_eV": -0.23, "lengths_Å": {"F73–H74": 0.93, "H74–Cl72": 2.2, "F73–Cl72": 3.14}, "stiff_vibrations_per_cm": [2153, 2176, 3780], "bonded_neighbours_Å": {"Cl72": "Si46 2.12", "F73": "H74 0.93", "H74": "F73 0.93"}, "hirshfeld_charges_e": {"Cl72": -0.06, "F73": -0.21, "H74": 0.13}, "gap_eV": {"r²SCAN+rVV10": 1.42, "HSE06-D3(BJ)": 1.85}, "dipole_e_Å": -0.32}, {"state": "the path's start", "is": "a minimum", "energy_eV": -0.15, "lengths_Å": {"Si46–F73": 5.3, "Si37–H74": 4.47, "F73–H74": 0.93, "Si46–Si37": 2.34}}, {"state": "saddle 1", "is": "a saddle", "energy_eV": 1.75, "lengths_Å": {"Si46–F73": 1.89, "Si37–H74": 1.74, "F73–H74": 1.34, "Si46–Si37": 2.44}, "angles_deg": {"H74–F73–Si46": 87, "Si37–Si46–F73": 79, "F73–H74–Si37": 129, "Si46–Si37–H74": 63}, "imaginary_wavenumber_per_cm": 934, "stiff_vibrations_per_cm": [2157, 2160], "bonded_neighbours_Å": {"Si37": "H74 1.74, Si50 2.33, Si31 2.37, Si46 2.44, Si49 2.57", "Si46": "F73 1.89, Cl72 2.12, Si45 2.36, Si43 2.42, Si37 2.44", "F73": "Si46 1.89", "H74": "Si37 1.74, Si49 1.80"}, "hirshfeld_charges_e": {"Si37": 0.04, "Si46": 0.14, "F73": -0.15, "H74": 0.02}, "gap_eV": {"r²SCAN+rVV10": 1.43, "HSE06-D3(BJ)": 1.85}, "dipole_e_Å": -0.26, "other_bonds_since_the_reactants": "Si49–H74 formed"}, {"state": "intermediate 1", "is": "a minimum", "energy_eV": 0.98, "lengths_Å": {"Si46–F73": 1.68, "Si37–H74": 1.67, "F73–H74": 2.74, "Si46–Si37": 2.31}, "other_bonds_since_the_reactants": "Si49–H74 formed, and Si37–Si49 parted"}, {"state": "intermediate 2", "is": "a minimum", "energy_eV": 1.05, "lengths_Å": {"Si46–F73": 1.64, "Si37–H74": 1.61, "F73–H74": 2.49, "Si46–Si37": 2.51}, "other_bonds_since_the_reactants": "Si49–H74 formed, and Si37–Si49 parted"}, {"state": "saddle 2", "is": "a saddle", "energy_eV": 1.14, "lengths_Å": {"Si46–F73": 1.63, "Si37–H74": 1.55, "F73–H74": 2.37, "Si46–Si37": 2.72}, "angles_deg": {"H74–F73–Si46": 78, "Si37–Si46–F73": 71, "F73–H74–Si37": 84, "Si46–Si37–H74": 68}, "imaginary_wavenumber_per_cm": 240, "stiff_vibrations_per_cm": [1824, 2180, 2182], "bonded_neighbours_Å": {"Si37": "H74 1.55, Si31 2.31, Si50 2.34, Si49 2.68, Si46 2.72", "Si46": "F73 1.63, Cl72 2.15, Si43 2.36, Si45 2.38, Si37 2.72", "F73": "Si46 1.63", "H74": "Si37 1.55, Si49 1.73"}, "hirshfeld_charges_e": {"Si37": 0.04, "Si46": 0.2, "F73": -0.18, "H74": -0.05}, "gap_eV": {"r²SCAN+rVV10": 1.36, "HSE06-D3(BJ)": 1.76}, "dipole_e_Å": -0.28, "other_bonds_since_the_reactants": "Si49–H74 formed"}, {"state": "the path's end", "is": "a minimum", "energy_eV": -0.27, "lengths_Å": {"Si46–F73": 1.62, "Si37–H74": 1.5, "F73–H74": 2.3, "Si46–Si37": 3.25}, "stiff_vibrations_per_cm": [2038, 2166, 2168], "bonded_neighbours_Å": {"Si37": "H74 1.50, Si31 2.30, Si50 2.33, Si49 2.33", "Si46": "F73 1.62, Cl72 2.09, Si45 2.37, Si43 2.37", "F73": "Si46 1.62", "H74": "Si37 1.50"}, "hirshfeld_charges_e": {"Si37": 0.06, "Si46": 0.24, "F73": -0.17, "H74": -0.09}, "gap_eV": {"r²SCAN+rVV10": 1.49, "HSE06-D3(BJ)": 1.92}, "dipole_e_Å": -0.21}]}, "structures": {"about": "Positions in Å of the reacting groups and the atoms that hold them, with the vacuum along +z. The minima and saddles are r²SCAN+rVV10's. The slab is periodic in its plane, so two bonded atoms may be printed a cell apart.", "the path's start": "Si31 5.77 5.55 11.40; Si37 5.77 5.56 13.75; Si43 1.91 5.55 13.76; Si45 3.84 2.20 13.75; Si46 3.85 4.43 14.48; Si49 7.69 4.45 14.49; Si50 5.76 7.77 14.53; Cl72 3.88 4.42 16.57; F73 7.67 2.39 17.53; H74 7.58 3.18 17.06", "saddle 1": "Si31 5.78 5.52 11.42; Si37 5.66 5.61 13.78; Si43 1.96 5.50 13.78; Si45 3.82 2.22 13.80; Si46 3.83 4.36 14.80; Si49 7.81 4.41 14.52; Si50 5.78 7.81 14.56; Cl72 2.85 4.58 16.67; F73 5.28 3.83 15.89; H74 6.08 4.43 14.99", "saddle 2": "Si31 5.80 5.54 11.32; Si37 5.45 5.59 13.60; Si43 1.86 5.54 13.86; Si45 3.81 2.22 13.88; Si46 3.51 4.30 15.00; Si49 7.70 4.44 14.45; Si50 5.77 7.71 14.53; Cl72 2.32 3.59 16.65; F73 4.58 4.93 16.05; H74 5.99 4.30 14.25", "the path's end": "Si31 5.83 5.59 11.28; Si37 5.83 5.59 13.58; Si43 1.84 5.51 13.89; Si45 3.77 2.16 13.89; Si46 3.35 4.15 15.12; Si49 7.62 4.41 14.49; Si50 5.71 7.72 14.49; Cl72 2.30 3.54 16.81; F73 4.56 4.86 15.94; H74 4.53 4.84 13.64"}, "notes_on_the_results": {"doubts": ["By intermediate 1, Si37–Si49 parted too. The equation doesn't show that, and the energies include it."]}, "run_times": ["r²SCAN+rVV10 relaxation in VASP, with the learned potential PET-MAD choosing the steps (72 atoms): 415 s on 16 vCPUs (AMD EPYC).", "r²SCAN+rVV10 single point in VASP, after a rough start in RPBE, 14 runs (72 to 74 atoms): 185 to 328 s each on 32 vCPUs (AMD EPYC, Intel Xeon).", "search for the step's paths with the learned potential PET-MAD and D3(BJ) (74 atoms): 1,642 s on 16 vCPUs (AMD EPYC).", "starts for a second search with the learned potential PET-MAD and D3(BJ) (74 atoms): 177 s on 8 vCPUs (AMD EPYC).", "searches for saddles and their ends with a learned potential, and not DFT (74 atoms): 25 s on one shared H100.", "single points on a second search's paths with the learned potential PET-MAD and D3(BJ) (74 atoms): 31 s on 4 vCPUs (AMD EPYC).", "r²SCAN+rVV10 relaxation in VASP, with the learned potential PET-MAD choosing the steps, 7 runs (72 to 74 atoms): 235 to 579 s each on 32 vCPUs (AMD EPYC, Intel Xeon).", "r²SCAN+rVV10 relaxation of a molecule in VASP, with the learned potential PET-MAD choosing the steps (2 atoms): 112 s on 8 vCPUs (AMD EPYC).", "r²SCAN+rVV10 single point of a molecule in VASP, after a rough start in RPBE (2 atoms): 94 s on 8 vCPUs (AMD EPYC).", "r²SCAN+rVV10 search for saddles and their ends in VASP, with the learned potential PET-MAD choosing the steps (74 atoms): 10,051 s on 32 vCPUs (AMD EPYC).", "search for the lowest product with the learned potential PET-MAD and D3(BJ) (74 atoms): 227 s on 16 vCPUs (AMD EPYC).", "first guesses at the step's saddles with the learned potential PET-MAD and D3(BJ) (74 atoms): 201 s on 16 vCPUs (AMD EPYC).", "relaxations with a learned potential, and not DFT (74 atoms): 34 s on one shared H100.", "checks of the proposed structures with the learned potential PET-MAD and D3(BJ) (74 atoms): 15 s on 8 vCPUs (AMD EPYC).", "rev-vdW-DF2 single point in VASP, after a rough start in RPBE, 6 runs (72 to 74 atoms): 128 to 332 s each on 16 vCPUs (AMD EPYC, Intel Xeon).", "RPBE single point in VASP, after a rough start in RPBE, 6 runs (72 to 74 atoms): 107 to 208 s each on 16 vCPUs (AMD EPYC, Intel Xeon).", "HSE06-D3(BJ) single point in VASP, after a rough start in RPBE, 6 runs (72 to 74 atoms): 469 to 1,301 s each on 32 vCPUs (AMD EPYC, Intel Xeon).", "rev-vdW-DF2 single point of a molecule in VASP, after a rough start in RPBE (2 atoms): 34 s on 8 vCPUs (AMD EPYC).", "RPBE single point of a molecule in VASP, after a rough start in RPBE (2 atoms): 20 s on 8 vCPUs (AMD EPYC).", "HSE06-D3(BJ) single point of a molecule in VASP, after a rough start in RPBE (2 atoms): 30 s on 8 vCPUs (AMD EPYC).", "r²SCAN+rVV10 force constants by finite differences in VASP, 5 runs (72 to 74 atoms): 2,965 to 7,371 s each on 32 vCPUs (AMD EPYC, Intel Xeon).", "r²SCAN+rVV10 force constants by finite differences in VASP (2 atoms): 263 s on 8 vCPUs (AMD EPYC)."]}